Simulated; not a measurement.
{"formula": "AgSbF6", "space_group": "Ia-3", "property": "lattice thermal conductivity", "of": {"temperature_K": 300}, "method": {"name": "harmonic phonons by finite displacements in r²SCAN", "program": "Our DFT code for the forces and phonopy 4.13 for the interpolation, with our own scripts for the force constants and sums", "known_error": "In our tests of r²SCAN, 11 of 136 crystals with a measured structure had an imaginary mode, and in 7 crystals whose lowest mode was at 20i to 73i cm⁻¹, VASP's lay within 9 cm⁻¹ of it."}, "notes": ["The values leave out spin–orbit coupling.", "The remaining notes are on the crystal's structure and ground state.", "r²SCAN puts Cu's and Ag's filled d levels too high, so such a compound's gap is typically 1 to 2 eV too narrow, and can close.", "With spin–orbit coupling a gap in r²SCAN is usually too narrow, so it needn't be nearer the real one than the gap without."], "caution": "Some of these results are doubtful; see the notes after them.", "structure": {"cell": {"a": 9.72}, "sites": [["Ag", "8a", 0, 0, 0], ["Sb", "8b", 0.25, 0.25, 0.25], ["F", "48e", 0.1039, 0.1361, 0.3118]], "relaxed_in": "r²SCAN", "starting_structure": "a measured one from the Crystallography Open Database"}, "values": {"conductivity_W_per_m_K": null}, "ground_state": {"method": "r²SCAN", "program": "our DFT code", "energy_above_hull_meV_per_atom": 0, "magnetic_order": "none"}, "notes_on_the_results": {"notes": ["No conductivity was calculated, since the Boltzmann equation needs every phonon to be real.", "There are imaginary modes at 1 of the 3 wavevectors that were calculated. The lowest calculated mode is 17i cm⁻¹ at Γ. It has 64% of its kinetic energy on Ag, 18% on Sb and 18% on F. Ag moves furthest. So the crystal would probably distort at 0 K, unless zero-point motion prevents it. Heat can make such a structure stable, which harmonic phonons can't show.", "The remaining notes are on the crystal's structure and ground state.", "Learned potentials relaxed some other structures of this formula and put them higher, and DFT didn't calculate them, so one may still be lower.", "The ground state's band edges weren't searched for again with spin–orbit coupling, so its gap with that may be too wide."]}, "run_times": {"this_property": ["Our DFT code, r²SCAN single point (32 atoms, 4×4×4 k-mesh): 17 s on 4 vCPUs (AMD EPYC).", "Our DFT code, r²SCAN single point, 40 runs: from 26 s (32 atoms, 4×4×4 k-mesh) to 80 s (64 atoms, 32 k-points) on 16 vCPUs (AMD EPYC), summing to 33 min.", "Our DFT code, r²SCAN DFPT permittivity and Born charges with their ground state (32 atoms, 32 k-points, further k-points of its own for the field's response): 36 s on 16 vCPUs (AMD EPYC).", "phonopy, phonon spectrum and thermal properties from given force constants (32 atoms): 9 s on 4 vCPUs (Intel Xeon).", "phonopy, phonon density of states from given force constants (32 atoms): 2 s on 4 vCPUs (Intel Xeon).", "Together these used 9.0 vCPU-hours."]}}